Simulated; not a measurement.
{"formula": "SrSeO3", "space_group": "P2_1/c", "property": "point defect", "of": {"defect": "Li on Sr's site"}, "method": {"name": "HSE06 supercell at one k-point, with the atoms held where r²SCAN+rVV10 left them after a search in PBEsol, and corrected for its size", "program": "VASP 6.6.1, with our DFT code for the band gap and the permittivities, and pydefect 0.10.1 for the correction", "known_error": "Only two deep acceptors' levels were checked, which were 0.06 and 0.13 eV deeper than measured; it binds localised holes less deeply than our study in r²SCAN, by up to 2 eV in the widest gaps."}, "notes": ["Charges from +1 to −1 were calculated, in a supercell of 80 atoms whose images lie 11.4 Å apart. There, at one mean-value k-point, away from Γ, VASP relaxed ten defect structures with PBEsol, and then, with r²SCAN+rVV10, the best at each charge that the defect held. A relaxation stops, often at its first step in the second functional, once it is predicted to gain under 4 meV more in the first or 8 meV in the second, and that gain is counted. One that runs out of steps may have up to 50 meV left. The size correction (after Kumagai and Oba) uses a static permittivity of 9.1 to 16.7 by axis.", "This Li has no valence electron left to give once the defect's charge is −1, so at +1 the further holes are on the host's atoms. Only the nearest neighbours are listed, so longer bonds may be left out.", "The remaining notes are on the crystal's structure and ground state.", "The gap in r²SCAN+rVV10 is typically 20 to 30% too narrow, by our tests."], "caution": "Some of these results are doubtful; see the notes after them.", "structure": {"cell": {"a": 5.706, "b": 6.486, "c": 8.132, "beta": 95.38}, "sites": [["Sr", "4e", 0.1454, 0.215, 0.1746], ["Se", "4e", 0.3424, 0.6927, 0.0823], ["O", "4e", 0.0966, 0.6584, 0.5973], ["O", "4e", 0.3539, -0.0628, 0.7657], ["O", "4e", 0.2296, 0.5087, 0.9479]], "relaxed_in": "r²SCAN+rVV10", "starting_structure": "a calculated one from the Alexandria database"}, "values": {"host_band_gap_eV": 5.89, "stable_charges": [1, 0, -1], "further_charges_may_be_stable": true, "transition_levels": [{"charges": "+1/0", "above_valence_band_eV": 0.06, "below_conduction_band_eV": 5.83}, {"charges": "0/-1", "above_valence_band_eV": 0.68, "below_conduction_band_eV": 5.21}]}, "ground_state": {"method": "r²SCAN+rVV10", "program": "our DFT code", "energy_above_hull_meV_per_atom": 71, "magnetic_order": "none"}, "notes_on_the_results": {"notes": ["VASP then ran HSE06 on three of the defect's structures and on the perfect cell, with the atoms held. Those are the states that were stable in r²SCAN or might become so, and the hybrid hasn't tested any other charge. The valence-band top is the perfect cell's highest level, moved by r²SCAN's step from its k-point to the true top, and the gap of 5.9 eV is HSE06's by our DFT code.", "As the Fermi level rises through the gap, the defect's charge goes from +1 to 0, then −1. (+1/0) lies 0.06 eV above the valence-band top and 5.83 eV below the conduction-band bottom. (0/−1) lies 0.68 eV above the valence-band top and 5.21 eV below the conduction-band bottom.", "Counting from the valence-band top, the study from r²SCAN+rVV10's energies, in the same gap, has (0/−1) at 1.33 eV. That study's energy at a charge of 0 isn't plain r²SCAN's, whose self-interaction tends to spread a carrier. The trapped hole's energy is taken from its orbital, as calculated in the same structure without that carrier.", "At a charge of −1, it has 5 O at 1.96 to 2.90 Å, where Sr had 8 O at 2.51 to 3.02 Å (of which 3 O are now 3.22 to 3.58 Å away), and lies 0.6 Å off the site. At a charge of 0, with one unpaired electron and 80% of the atoms' spin on three O and one Se, it has 6 O at 1.97 to 3.04 Å, where Sr had 8 O at 2.51 to 3.02 Å (of which 3 O are now 3.23 to 3.91 Å away), and lies 0.9 Å off the site. At a charge of +1, it has 5 O at 1.93 to 2.84 Å, where Sr had 8 O at 2.51 to 3.02 Å (of which 3 O are now 2.78 to 3.97 Å away), and lies 0.8 Å off the site, and 3 O atoms have moved 0.7 to 0.8 Å off their sites, and two O have formed a bond of 1.47 Å.", "At a charge of +1, HSE06 leaves a force of 0.9 eV/Å, net of any in the perfect cell, on an atom, so that state might gain up to some tenths of an eV by relaxing. With self-interaction taken out, the study in r²SCAN traps a hole 1.33 eV from the valence-band top, at a charge of 0. Methods can differ by half an eV or more on such a carrier, even on one structure.", "No starting structure put a second hole into the first one's distortion, so a state with two may lie lower than any here, which would deepen its level or add one.", "The level (+1/0) lies so near the valence-band top that the charge +1 may not be stable. In the study in r²SCAN, the last hole at a charge of +1 is bound hardly more deeply, if at all, than one that traps itself in the perfect crystal, which gains 0.68 eV with its self-interaction avoided. So it may belong or pass to the host, and that charge may not be stable. HSE06 often makes so wide a gap too narrow, by a few tenths of an eV or, in the widest, by over 2 eV, so levels may lie further from one edge or both than is given, and one just inside the true gap may be missed.", "The remaining notes are on the crystal's structure and ground state.", "The crystal's relaxation moved far from the starting structure.", "The crystal's strongest bonds, judged by their lengths, formed layers before its relaxation, and now form a three-dimensional network.", "The crystal lies 71 meV per atom above another structure of this formula, a measured one (COD 2213989) in space group P2_1/m."]}, "run_times": {"this_property": ["Our DFT code, r²SCAN single point (20 atoms, 36 k-points): 25 s on 4 vCPUs (Intel Xeon).", "Our DFT code, r²SCAN single point (20 atoms, 126 k-points): 17 s on 16 vCPUs (Intel Xeon).", "Our DFT code, r²SCAN single point with band energies (20 atoms, 36 k-points, bands at 94 k-points): 16 s on 16 vCPUs (Intel Xeon).", "Our DFT code, r²SCAN single point with band energies, 2 runs (20 atoms): 23 s (60 k-points, bands at 4 k-points) and 28 s (36 k-points, bands at 10 k-points) on 4 vCPUs (Intel Xeon).", "Our DFT code, HSE06 single point (20 atoms, 24 k-points): 51 s on 16 vCPUs (Intel Xeon).", "Our DFT code, r²SCAN DFPT Γ-point phonons, permittivity and Born charges with their ground state (20 atoms, 36 k-points, further k-points of its own for the field's response): 45 s on 16 vCPUs (Intel Xeon).", "pydefect, finite-size charge corrections, 27 runs: 2 to 3 s each on 4 vCPUs (AMD EPYC), summing to 58 s.", "Its runs, timed or not, include those on the perfect crystal, and the semilocal search for the defect's structures."]}}